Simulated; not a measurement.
{"material": "amorphous SiO₂/largely crystalline HfO₂ with an oxide layer of 75% Dy and 25% Ce", "family": "dipole layers between amorphous silica and largely crystalline hafnia", "design": {"dopant": "Ce", "codopant": "Dy", "share": 75}, "added_cations_1e14_per_cm2": {"Ce": 1.81, "Dy": 5.44}, "method": "Learned potentials made this structure. NEP89 quenched the two films, and PET-MAD relaxed them, and then, with every mass set to 25 u, melted the middle of the stack at 5000 K, held it at 3200 K for 4.5 ps, cooled it to 1400 K in 9 ps and then to 100 K, and relaxed it. r²SCAN in our DFT code at 500 eV (PAW, Γ point, dipole correction) then relaxed it for up to 12 steps, towards 0.12 eV/Å. Atoms tagged 0 stayed where the potentials put them, and those tagged 2 moved as one body. The undoped stacks' and crystalline oxides' values were calculated beforehand in our DFT code, with the same PAW files. A threshold shift is the vacuum step of a blank, which is the same stack with a layer of HfO₂, less this stack's. The learned potential is poor for open 4f shells, so it melted Y in place of Dy, and only the DFT relaxation tells the two apart. There Dy is trivalent, with its 4f electrons held in the core, so their levels are left out of the gap.", "check_against_measurements": "This method missed its check: for six elements, differences between mean shifts were 0.32 V off, where 0.25 was allowed and predicting no change gives 0.44. That supports a large change's direction, and not its size. The other quantities are unchecked. No measured shift was compared for Ce. Measured with Dy alone, in other stacks: about −0.25 V from a 1 nm cap, of which an unknown share reached the interface (Van Elshocht et al., Journal of Vacuum Science and Technology B 27, 209, 2009).", "limits": "There is no silicon channel, gate metal or fixed charge, and the layer was put at the interface by hand. The potentials have no explicit long-range electrostatics. PET-MAD's energies favour large dipoles more than r²SCAN's do, so it probably exaggerates differences between layers. The slab's free faces can set its gap. The melt's height is fixed by an assumed volume for each oxide, which the added thickness mostly repeats.", "note": "This is one small glass. Its step scatters from glass to glass by 0.6 to 1.2 V, depending on the layer, so only the mean of many is a prediction. A state's shares are as our DFT code divides it among the atoms, and another division would give other shares.", "caution": "Some of these results are doubtful; see the notes after them.", "zero_of_the_shifts": "The blank only adds HfO₂ to HfO₂, which should shift nothing, yet its vacuum step lies 0.26 ± 0.05 V from that of the stack with no layer, for an unknown cause. So the zero of these shifts is unsure by about that much, and those from the blank were mostly more negative than the measured ones.", "threshold_shift_of_all_cells_V": {"mean": -0.515, "standard_error": 0.065, "cells": 123, "mean_from_the_stack_with_no_layer": -0.246}, "r2SCAN": {"vacuum_step_hafnia_less_silica_eV": -0.236, "slab_gap_eV": 0.704, "highest_filled_state_shares": {"O": 0.95, "Si": 0.0, "Hf": 0.04, "Dy": 0.0, "Ce": 0.0}, "lowest_empty_state_shares": {"O": 0.03, "Si": 0.0, "Hf": 0.0, "Dy": 0.0, "Ce": 0.97}, "threshold_shift_V": -0.648, "largest_force_left_eV_per_angstrom": 0.106, "dopants": {"Ce": {"effective_coordination_number": 3.23, "oxygen_bond_angstrom": 2.083, "share_of_its_oxygens_on_Si": 0.29, "share_of_its_oxygens_on_Hf": 0.57}, "Dy": {"effective_coordination_number": 5.32, "oxygen_bond_angstrom": 2.256, "share_of_its_oxygens_on_Si": 0.41, "share_of_its_oxygens_on_Hf": 0.67}}, "Si_O_Si_bridges": 43, "oxygens_on_one_Si": 10, "O_O_bonds": 0}, "structure_from_the_learned_potentials": {"cell_angstrom": [10.5, 10.5, 29.0], "elements": "O Si O O O O Si O O O Si O O Si O O Si Si Si O O Si O O O Si Si O Si O O O Si O O Si Si O O Si O Si O Si O O O O Si Si O O Si O O Si O O Si O O O O O O O Si O O O Si O O O Hf O O O O O Hf O O Hf O O Hf O O O Hf O O O Hf O O O Hf O Hf O O O O O O O O O O O Hf O O Hf Hf Hf O O Hf O O Hf Hf Hf Hf Hf Hf Hf O O O Hf Hf Hf O O O O O O Hf O O O O O O Dy Dy O O O Dy O O O Dy Ce O O Ce Dy Dy", "tags": "010010001011001101110100101100110100100110001000000100100001011101101111112212221112112212212112212111222112122222112122222121222111111121111212111111111111111111111", "positions_angstrom": [[7.891, 5.193, 6.356], [9.258, 1.413, 10.608], [6.822, 0.282, 8.086], [1.609, 0.13, 8.037], [1.966, 1.606, 10.285], [0.536, 1.276, 5.915], [8.693, 3.921, 7.021], [8.406, 7.182, 8.058], [3.591, 1.688, 12.293], [0.491, 7.145, 7.95], [9.257, 4.661, 10.097], [7.908, 1.905, 9.863], [2.058, 3.404, 5.406], [9.74, 7.282, 8.996], [9.275, 6.297, 10.177], [6.88, 8.724, 9.966], [4.563, 2.6, 8.295], [1.614, 8.025, 12.022], [1.693, 5.08, 10.851], [8.092, 4.45, 11.158], [5.439, 8.671, 7.79], [9.392, 9.035, 11.44], [3.94, 5.146, 5.268], [1.858, 6.798, 5.677], [2.757, 5.479, 9.73], [4.308, 0.776, 5.966], [3.622, 9.028, 13.848], [0.318, 8.988, 12.278], [6.03, 9.64, 8.94], [7.02, 7.79, 5.883], [2.458, 7.983, 13.395], [2.433, 8.952, 10.944], [7.302, 1.797, 8.352], [9.852, 8.604, 9.93], [4.41, 7.724, 5.522], [0.564, 7.515, 6.354], [8.162, 8.659, 14.124], [9.622, 7.086, 5.726], [4.414, 2.258, 5.218], [3.123, 2.522, 11.02], [8.851, 0.021, 11.338], [1.221, 1.483, 8.839], [6.127, 2.892, 8.393], [3.434, 6.524, 6.004], [4.522, 8.383, 14.984], [3.928, 3.719, 7.34], [5.436, 10.142, 5.609], [4.317, 1.161, 7.558], [8.194, 6.815, 6.477], [3.628, 3.622, 5.752], [8.135, 2.38, 7.068], [0.343, 4.376, 10.283], [0.884, 2.815, 6.336], [3.536, 6.479, 7.614], [10.185, 1.281, 9.265], [1.424, 10.497, 6.415], [8.848, 4.271, 8.581], [2.868, 0.084, 5.678], [5.616, 8.594, 6.173], [10.047, 2.163, 11.793], [0.703, 9.109, 6.096], [7.74, 7.287, 14.862], [9.178, 4.591, 14.095], [4.725, 10.12, 9.889], [10.112, 3.799, 6.247], [4.115, 2.809, 9.818], [4.072, 6.221, 9.128], [1.507, 2.741, 7.852], [5.501, 5.551, 9.278], [8.386, 8.273, 12.488], [4.058, 8.987, 10.842], [4.376, 7.492, 10.25], [0.388, 8.6, 18.82], [3.082, 10.483, 14.295], [10.087, 0.521, 22.253], [8.34, 9.905, 21.966], [5.845, 1.496, 15.509], [6.588, 9.583, 23.778], [8.338, 7.182, 21.774], [8.335, 1.932, 21.767], [6.963, 7.537, 18.708], [6.775, 5.928, 20.031], [4.704, 1.841, 18.643], [4.837, 8.436, 23.355], [8.138, 4.269, 17.502], [7.003, 9.819, 14.318], [1.336, 8.437, 23.359], [1.336, 4.659, 21.969], [5.384, 9.968, 17.306], [4.836, 9.906, 21.963], [8.336, 3.183, 23.353], [1.102, 4.597, 18.047], [8.338, 4.657, 21.966], [9.583, 3.084, 19.64], [8.376, 4.791, 19.412], [3.088, 1.89, 23.722], [3.092, 7.142, 23.731], [10.306, 5.455, 20.144], [6.587, 5.77, 22.257], [5.23, 8.403, 19.266], [6.927, 0.009, 16.366], [9.97, 0.486, 20.076], [4.835, 4.658, 21.967], [6.584, 7.142, 23.726], [6.586, 1.891, 23.72], [2.951, 9.942, 17.899], [3.03, 0.197, 20.241], [4.833, 7.183, 21.771], [8.818, 6.598, 18.423], [4.835, 1.932, 21.766], [10.083, 1.889, 23.725], [1.336, 9.907, 21.966], [3.086, 0.521, 22.251], [1.334, 7.185, 21.776], [1.316, 6.484, 11.613], [8.256, 1.538, 19.547], [8.338, 8.435, 23.357], [7.5, 4.235, 13.175], [3.086, 9.583, 23.779], [1.333, 1.934, 21.769], [4.835, 3.183, 23.352], [10.088, 9.582, 23.782], [10.084, 7.14, 23.735], [3.148, 4.875, 17.569], [10.086, 5.773, 22.26], [1.257, 10.422, 19.207], [1.335, 3.185, 23.355], [6.589, 0.52, 22.251], [3.086, 5.773, 22.259], [4.905, 3.325, 19.892], [8.078, 9.127, 17.579], [6.95, 3.208, 19.745], [6.604, 0.425, 20.124], [1.08, 3.499, 19.772], [0.569, 6.613, 18.594], [4.78, 10.377, 19.285], [6.586, 4.331, 23.78], [3.032, 4.167, 19.942], [2.586, 6.734, 18.419], [9.434, 9.298, 14.929], [4.555, 9.233, 12.42], [10.086, 4.33, 23.782], [9.95, 8.955, 16.889], [3.085, 4.331, 23.782], [6.108, 6.994, 17.093], [6.688, 4.529, 15.153], [3.776, 5.992, 16.102], [7.709, 1.416, 17.575], [6.262, 5.857, 12.72], [5.612, 6.397, 14.866], [5.51, 0.981, 13.422], [0.093, 7.051, 16.618], [5.002, 4.457, 18.225], [2.404, 3.858, 11.676], [6.728, 6.604, 10.698], [1.055, 1.852, 14.785], [6.808, 2.446, 12.886], [3.212, 3.127, 16.46], [8.849, 5.589, 15.913], [1.173, 1.215, 13.018], [0.546, 0.082, 17.161], [1.596, 1.91, 18.692], [2.517, 1.263, 16.551], [6.308, 3.205, 16.906], [4.044, 8.003, 17.271]]}, "structure_after_r2SCAN": {"cell_angstrom": [10.5, 10.5, 29.0], "elements": "O Si O O O O Si O O O Si O O Si O O Si Si Si O O Si O O O Si Si O Si O O O Si O O Si Si O O Si O Si O Si O O O O Si Si O O Si O O Si O O Si O O O O O O O Si O O O Si O O O Hf O O O O O Hf O O Hf O O Hf O O O Hf O O O Hf O O O Hf O Hf O O O O O O O O O O O Hf O O Hf Hf Hf O O Hf O O Hf Hf Hf Hf Hf Hf Hf O O O Hf Hf Hf O O O O O O Hf O O O O O O Dy Dy O O O Dy O O O Dy Ce O O Ce Dy Dy", "tags": "010010001011001101110100101100110100100110001000000100100001011101101111112212221112112212212112212111222112122222112122222121222111111121111212111111111111111111111", "positions_angstrom": [[7.891, 5.193, 6.356], [9.245, 1.366, 10.598], [6.822, 0.282, 8.086], [1.609, 0.13, 8.037], [1.953, 1.584, 10.285], [0.536, 1.276, 5.915], [8.693, 3.921, 7.021], [8.406, 7.182, 8.058], [3.542, 1.592, 12.275], [0.491, 7.145, 7.95], [9.295, 4.65, 10.073], [7.91, 1.88, 9.855], [2.058, 3.404, 5.406], [9.74, 7.282, 8.996], [9.366, 6.281, 10.176], [6.874, 8.744, 9.972], [4.563, 2.6, 8.295], [1.543, 7.929, 11.896], [1.706, 4.993, 10.783], [8.069, 4.446, 11.047], [5.439, 8.671, 7.79], [9.324, 8.971, 11.344], [3.94, 5.146, 5.268], [1.858, 6.798, 5.677], [2.783, 5.362, 9.669], [4.308, 0.776, 5.966], [3.543, 8.849, 13.723], [0.247, 8.87, 12.188], [6.03, 9.64, 8.94], [7.02, 7.79, 5.883], [2.389, 7.809, 13.253], [2.356, 8.885, 10.833], [7.302, 1.797, 8.352], [9.808, 8.652, 9.827], [4.41, 7.724, 5.522], [0.564, 7.515, 6.354], [8.027, 8.365, 13.879], [9.622, 7.086, 5.726], [4.414, 2.258, 5.218], [3.117, 2.479, 11.026], [8.852, -0.018, 11.358], [1.221, 1.483, 8.839], [6.127, 2.892, 8.393], [3.434, 6.524, 6.004], [4.456, 8.161, 14.805], [3.928, 3.719, 7.34], [5.436, 10.142, 5.609], [4.317, 1.161, 7.558], [8.194, 6.815, 6.477], [3.628, 3.622, 5.752], [8.135, 2.38, 7.068], [0.359, 4.27, 10.236], [0.884, 2.815, 6.336], [3.536, 6.479, 7.614], [10.184, 1.248, 9.262], [1.424, 10.497, 6.415], [8.848, 4.271, 8.581], [2.868, 0.084, 5.678], [5.616, 8.594, 6.173], [10.062, 2.104, 11.771], [0.703, 9.109, 6.096], [7.575, 6.99, 14.57], [9.039, 4.335, 13.863], [4.678, 10.081, 9.847], [10.112, 3.799, 6.247], [4.119, 2.755, 9.827], [4.082, 6.15, 9.096], [1.507, 2.741, 7.852], [5.522, 5.51, 9.208], [8.306, 8.064, 12.242], [3.985, 8.915, 10.737], [4.34, 7.43, 10.183], [0.183, 8.204, 18.515], [2.907, 10.259, 14.164], [9.887, 0.075, 21.848], [8.139, 9.459, 21.561], [5.666, 1.15, 15.206], [6.387, 9.137, 23.373], [8.138, 6.735, 21.369], [8.134, 1.485, 21.362], [6.819, 7.155, 18.403], [6.574, 5.511, 19.648], [4.44, 1.452, 18.278], [4.636, 7.989, 22.95], [7.974, 3.868, 17.154], [6.888, 9.534, 14.027], [1.135, 7.991, 22.954], [1.135, 4.212, 21.564], [5.187, 9.648, 17.017], [4.636, 9.46, 21.558], [8.136, 2.736, 22.948], [0.934, 4.219, 17.67], [8.137, 4.21, 21.561], [9.404, 2.679, 19.261], [8.186, 4.38, 19.055], [2.887, 1.444, 23.317], [2.891, 6.695, 23.326], [10.122, 5.034, 19.759], [6.386, 5.324, 21.852], [5.06, 8.015, 18.924], [6.742, -0.36, 16.081], [9.766, 0.073, 19.681], [4.634, 4.212, 21.562], [6.383, 6.696, 23.321], [6.385, 1.444, 23.315], [2.772, 9.519, 17.573], [2.834, -0.216, 19.859], [4.632, 6.736, 21.366], [8.639, 6.191, 18.067], [4.634, 1.486, 21.361], [9.882, 1.443, 23.32], [1.136, 9.461, 21.561], [2.886, 0.075, 21.846], [1.133, 6.738, 21.371], [1.261, 6.405, 11.464], [8.081, 1.141, 19.171], [8.137, 7.988, 22.952], [7.369, 4.009, 12.97], [2.885, 9.137, 23.374], [1.132, 1.488, 21.364], [4.635, 2.736, 22.947], [9.888, 9.135, 23.377], [9.883, 6.693, 23.33], [2.969, 4.532, 17.205], [9.886, 5.326, 21.855], [1.06, 10.018, 18.867], [1.134, 2.738, 22.95], [6.388, 0.073, 21.846], [2.885, 5.326, 21.854], [4.697, 2.954, 19.53], [7.898, 8.773, 17.273], [6.739, 2.803, 19.333], [6.439, 0.018, 19.734], [0.889, 3.114, 19.403], [0.406, 6.231, 18.265], [4.618, 9.984, 18.986], [6.385, 3.884, 23.375], [2.836, 3.812, 19.586], [2.412, 6.363, 18.107], [9.306, 8.987, 14.655], [4.462, 9.128, 12.312], [9.885, 3.884, 23.377], [9.794, 8.606, 16.602], [2.884, 3.884, 23.377], [5.972, 6.625, 16.783], [6.498, 4.227, 14.871], [3.574, 5.702, 15.768], [7.541, 1.069, 17.205], [6.107, 5.649, 12.494], [5.426, 6.094, 14.603], [5.514, 0.741, 13.134], [-0.069, 6.708, 16.3], [4.81, 4.105, 17.887], [2.43, 3.828, 11.666], [6.75, 6.536, 10.637], [0.976, 1.615, 14.662], [6.829, 2.185, 12.579], [3.172, 2.809, 16.103], [8.664, 5.307, 15.689], [1.118, 1.03, 12.926], [0.411, -0.307, 16.853], [1.459, 1.522, 18.345], [2.56, 0.912, 16.389], [6.129, 2.85, 16.596], [3.888, 7.631, 17.011]]}, "notes_on_the_results": {"known_limit": "Where our DFT code holds a lanthanide's 4f shell in the core, it uses pslibrary's PAW files with an added f projector. That projector was set by agreement with VASP, so a repeat in VASP isn't wholly independent. "}, "run_times": ["melt and quench of 2 cells with the learned potential PET-MAD, 64 runs (165 atoms): 2,135 to 6,013 s each on 4 vCPUs (AMD EPYC, Intel Xeon).", "r²SCAN relaxation in our DFT code, 128 runs (165 atoms): 300 to 4,334 s each on 16 vCPUs (AMD EPYC, Intel Xeon).", "HSE06 single point in our DFT code, 4 runs (165 atoms): 596 to 1,143 s each on 16 vCPUs (AMD EPYC, Intel Xeon)."]}